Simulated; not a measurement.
{"formula": "ZnCrO4", "space_group": "C2/m", "property": "phonon spectrum", "method": {"name": "harmonic phonons by finite displacements in r²SCAN", "program": "Our DFT code for the forces and phonopy 4.13 for the interpolation, with our own scripts for the force constants and sums", "known_error": "In our tests of r²SCAN, 11 of 136 crystals with a measured structure had an imaginary mode, and in 7 crystals whose lowest mode was at 20i to 73i cm⁻¹, VASP's lay within 9 cm⁻¹ of it."}, "notes": ["The force constants are from frozen waves at 6 distinct wavevectors, on a superlattice that is at least 13 Å across.", "The LO–TO splitting is from Born charges and ε∞ found by perturbation theory in our DFT code with r²SCAN.", "The optical frequencies at Γ are without the shift of the longitudinal modes.", "The zone's boundary is listed only where a wave doubles the cell.", "The dispersion's lines are in the reciprocal axes of the conventional cell, and run from Γ up to the wave that doubles the primitive cell. A point with * is interpolated, which is least sure for the lowest branches, and can make a real mode imaginary. At ζ = 0 the longitudinal modes have their shift for that direction.", "A negative frequency is an imaginary one.", "Wavevectors q are in the reciprocal axes of the conventional cell.", "The remaining notes are on the crystal's structure and ground state.", "The gap in r²SCAN is typically 20 to 30% too narrow, by our tests."], "caution": "Some of these results are doubtful; see the notes after them.", "structure": {"cell": {"a": 9.915, "b": 9.106, "c": 6.72, "beta": 104.2}, "sites": [["Zn", "4g", 0, 0.1817, 0], ["Zn", "4i", 0.2049, 0, 0.3635], ["Cr", "4h", 0, 0.2553, 0.5], ["Cr", "4i", 0.2757, 0, 0.9103], ["O", "4i", 0.1431, 0, 0.0374], ["O", "4i", 0.2128, 0, 0.6644], ["O", "8j", 0.044, 0.1553, 0.3153], ["O", "8j", 0.1336, 0.3533, 0.6056], ["O", "8j", 0.1358, 0.3518, 0.0223]], "relaxed_in": "r²SCAN", "starting_structure": "a calculated one from the Alexandria database"}, "values": {"has_imaginary_modes": true, "most_imaginary_frequency_cm-1": -29, "most_imaginary_at": "q = (1, 0, 1/2)", "highest_frequency_cm-1": 1068, "optical_frequencies_at_gamma_cm-1": [13, 54, 75, 89, 92, 95, 99, 110, 113, 115, 138, 144, 148, 149, 152, 153, 157, 158, 164, 177, 190, 195, 197, 224, 227, 240, 246, 269, 270, 273, 278, 286, 303, 321, 331, 336, 339, 362, 365, 369, 376, 376, 384, 386, 386, 389, 398, 408, 412, 417, 443, 453, 454, 725, 763, 805, 837, 862, 871, 946, 959, 966, 974, 974, 977, 979, 995, 1013, 1015], "highest_longitudinal_frequency_at_gamma_cm-1": 1068, "frequencies_at_zone_boundary_cm-1": {"q = (1, 0, 1/2)": [-29, 37, 59, 82, 85, 102, 103, 110, 124, 125, 129, 132, 136, 139, 142, 150, 153, 161, 164, 168, 179, 185, 188, 192, 193, 199, 203, 211, 216, 218, 223, 231, 235, 276, 282, 309, 332, 337, 342, 357, 363, 366, 377, 380, 383, 389, 403, 404, 408, 414, 423, 424, 424, 429, 434, 449, 727, 746, 805, 825, 867, 887, 945, 946, 949, 953, 957, 959, 1006, 1028, 1036, 1045], "q = (0, 0, 1/2)": [-15, 47, 61, 67, 67, 79, 79, 97, 108, 111, 113, 124, 136, 137, 143, 146, 147, 164, 164, 173, 174, 188, 194, 195, 204, 205, 211, 216, 230, 245, 246, 249, 262, 274, 279, 291, 325, 328, 350, 358, 363, 364, 366, 375, 381, 384, 386, 390, 400, 400, 400, 417, 422, 436, 445, 463, 748, 768, 804, 837, 856, 888, 955, 957, 965, 970, 972, 976, 983, 1011, 1012, 1046], "q = (1, 0, 0)": [-15, 49, 90, 94, 96, 101, 104, 104, 110, 119, 125, 126, 131, 131, 139, 154, 158, 160, 162, 166, 175, 180, 185, 187, 188, 192, 194, 202, 228, 232, 245, 256, 256, 258, 277, 299, 335, 341, 351, 352, 361, 363, 364, 374, 376, 385, 390, 390, 397, 414, 419, 424, 430, 438, 442, 451, 725, 789, 806, 826, 859, 879, 948, 949, 951, 957, 966, 971, 985, 1037, 1039, 1041], "q = (1/2, 1/2, 0)": [42, 51, 60, 66, 70, 78, 100, 109, 110, 116, 122, 127, 134, 135, 139, 145, 149, 158, 161, 170, 175, 177, 181, 194, 195, 196, 207, 221, 222, 222, 249, 266, 269, 269, 285, 288, 334, 337, 341, 347, 357, 364, 367, 372, 380, 383, 387, 393, 405, 407, 408, 414, 432, 442, 448, 449, 745, 760, 809, 846, 866, 869, 945, 949, 968, 969, 974, 980, 982, 1004, 1014, 1065], "q = (1/2, 1/2, 1/2)": [42, 51, 74, 78, 84, 89, 93, 101, 108, 114, 117, 131, 133, 137, 151, 153, 154, 157, 169, 173, 180, 181, 191, 196, 197, 204, 206, 209, 226, 230, 243, 243, 255, 264, 276, 278, 334, 338, 348, 359, 366, 366, 369, 372, 378, 383, 390, 395, 405, 413, 418, 425, 427, 434, 439, 444, 741, 746, 821, 842, 854, 882, 946, 951, 961, 965, 966, 969, 988, 1006, 1040, 1044]}, "dispersion_cm-1": {"(ζ, 0, 0)": {"ζ = 0": [0, 0, 0, 13, 54, 75, 89, 92, 95, 99, 110, 113, 115, 138, 147, 148, 151, 152, 153, 158, 163, 164, 177, 194, 195, 218, 224, 240, 246, 251, 269, 270, 273, 281, 286, 310, 321, 332, 336, 339, 362, 365, 369, 376, 376, 385, 386, 387, 389, 398, 408, 412, 418, 443, 453, 461, 760, 763, 805, 837, 869, 871, 946, 959, 971, 974, 976, 977, 979, 995, 1013, 1061], "ζ = 1/2*": [38, 43, 46, 61, 86, 92, 95, 101, 104, 116, 117, 123, 128, 133, 134, 143, 147, 155, 156, 164, 171, 177, 187, 191, 192, 209, 214, 222, 233, 244, 250, 253, 264, 266, 278, 304, 329, 339, 341, 344, 361, 365, 372, 376, 376, 388, 388, 396, 397, 404, 405, 415, 423, 440, 446, 459, 743, 776, 805, 833, 861, 878, 944, 956, 961, 963, 971, 976, 983, 1011, 1027, 1056], "ζ = 1": [-15, 49, 90, 94, 96, 101, 104, 104, 110, 119, 125, 126, 131, 131, 139, 154, 158, 160, 162, 166, 175, 180, 185, 187, 188, 192, 194, 202, 228, 232, 245, 256, 256, 258, 277, 299, 335, 341, 351, 352, 361, 363, 364, 374, 376, 385, 390, 390, 397, 414, 419, 424, 430, 438, 442, 451, 725, 789, 806, 826, 859, 879, 948, 949, 951, 957, 966, 971, 985, 1037, 1039, 1041]}, "(0, ζ, 0)": {"ζ = 0": [0, 0, 0, 13, 54, 75, 89, 93, 95, 99, 110, 113, 117, 138, 144, 148, 149, 153, 157, 158, 158, 177, 190, 190, 195, 197, 227, 240, 243, 246, 269, 270, 278, 286, 290, 303, 321, 331, 337, 339, 362, 365, 369, 376, 376, 386, 386, 387, 389, 398, 408, 412, 417, 453, 454, 459, 725, 763, 805, 850, 862, 871, 946, 965, 966, 974, 974, 977, 979, 995, 1015, 1066], "ζ = 1/2*": [33, 46, 62, 65, 85, 94, 96, 98, 101, 114, 116, 120, 127, 139, 144, 146, 151, 153, 154, 162, 173, 175, 176, 185, 199, 199, 208, 219, 235, 237, 254, 260, 276, 279, 281, 289, 332, 333, 340, 345, 359, 365, 371, 371, 382, 387, 391, 392, 398, 403, 408, 409, 434, 445, 446, 452, 726, 771, 807, 850, 859, 870, 946, 955, 961, 965, 971, 974, 982, 1012, 1027, 1060], "ζ = 1": [-15, 49, 90, 94, 96, 101, 104, 104, 110, 119, 125, 126, 131, 131, 139, 154, 158, 160, 162, 166, 175, 180, 185, 187, 188, 192, 194, 202, 228, 232, 245, 256, 256, 258, 277, 299, 335, 341, 351, 352, 361, 363, 364, 374, 376, 385, 390, 390, 397, 414, 419, 424, 430, 438, 442, 451, 725, 789, 806, 826, 859, 879, 948, 949, 951, 957, 966, 971, 985, 1037, 1039, 1041]}, "(0, 0, ζ)": {"ζ = 0": [0, 0, 0, 13, 54, 75, 89, 92, 95, 99, 110, 113, 115, 138, 146, 148, 151, 152, 153, 158, 161, 164, 177, 195, 197, 204, 224, 240, 245, 246, 269, 270, 273, 285, 286, 313, 321, 333, 336, 339, 362, 368, 369, 376, 376, 385, 387, 387, 389, 398, 408, 412, 417, 443, 453, 466, 749, 763, 805, 837, 871, 874, 946, 959, 966, 974, 977, 979, 994, 995, 1013, 1047], "ζ = 1/4*": [-12, 36, 38, 63, 76, 82, 85, 86, 94, 106, 112, 113, 118, 135, 141, 143, 151, 157, 160, 162, 169, 172, 187, 197, 200, 205, 223, 235, 241, 246, 255, 262, 268, 274, 281, 301, 324, 329, 342, 346, 362, 370, 370, 372, 379, 388, 388, 391, 396, 397, 409, 412, 414, 441, 448, 466, 748, 766, 804, 837, 861, 884, 950, 959, 965, 972, 975, 978, 985, 1006, 1013, 1047], "ζ = 1/2": [-15, 47, 61, 67, 67, 79, 79, 97, 108, 111, 113, 124, 136, 137, 143, 146, 147, 164, 164, 173, 174, 188, 194, 195, 204, 205, 211, 216, 230, 245, 246, 249, 262, 274, 279, 291, 325, 328, 350, 358, 363, 364, 366, 375, 381, 384, 386, 390, 400, 400, 400, 417, 422, 436, 445, 463, 748, 768, 804, 837, 856, 888, 955, 957, 965, 970, 972, 976, 983, 1011, 1012, 1046]}}, "density_of_states": {"bin_width_cm-1": 100, "percent_of_modes": [9, 25, 15, 18, 11, 0, 0, 3, 6, 10, 4], "percent_imaginary": 0.1}, "mean_frequency_cm-1": null, "zero_point_energy_meV_per_atom": null, "vibrational_entropy_J_per_K_mol_atoms": null, "isochoric_heat_capacity_J_per_K_mol_atoms": null}, "ground_state": {"method": "r²SCAN", "program": "our DFT code", "energy_above_hull_meV_per_atom": 20, "magnetic_order": "none"}, "notes_on_the_results": {"notes": ["There are imaginary modes at 3 of the 6 wavevectors that were calculated. The lowest calculated mode is 29i cm⁻¹ at q = (1, 0, 1/2). It has 90% of its kinetic energy on O. O moves furthest. So the crystal would distort at 0 K, unless zero-point motion prevents it. Heat can make such a structure stable, which harmonic phonons can't show.", "The sums over the modes don't count as values, since they need every mode to be real. With every imaginary mode, which is 0.1% of all, taken as a real one of the same size, the sums over the zone give a mean frequency of 394 cm⁻¹, a zero-point energy of 73.3 meV per atom, and at 298 K an entropy of 21.2 and a heat capacity of 18.3 J/(K·mol of atoms). The lowest gap in the spectrum runs from 315 to 321 cm⁻¹.", "The remaining notes are on the crystal's structure and ground state.", "The crystal lies 20 meV per atom above another structure of this formula, one from the Materials Project in space group Cmcm."]}, "run_times": {"this_property": ["Our DFT code, r²SCAN single point, 177 runs: from 9 s (24 atoms, 96 k-points) to 1.8 min (48 atoms, 48 k-points) on 16 vCPUs, summing to 2.2 h.", "Our DFT code, r²SCAN DFPT permittivity and Born charges with their ground state (24 atoms, 50 k-points, further k-points of its own for the field's response): 22 s on 16 vCPUs (Intel Xeon).", "phonopy, phonon spectrum and thermal properties from given force constants (24 atoms): 8 s on 4 vCPUs (AMD EPYC).", "phonopy, phonon density of states from given force constants (24 atoms): 3 s on 4 vCPUs (AMD EPYC).", "phonopy, phonon dispersion from given force constants (24 atoms): 2 s on 4 vCPUs (AMD EPYC).", "Together these used 35 vCPU-hours."]}}